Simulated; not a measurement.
{"formula": "BiCd2SbO6", "space_group": "R3", "property": "relaxed structure and formation energy", "method": {"name": "r²SCAN", "program": "dft", "known_error": "On oxides and halides in our tests, it missed measured formation enthalpies by 0.07 eV per atom and volumes by 1% on average. Its competing phases and elements may have used any of our builds. Put on one zero, their energies agreed within 0.13 meV per atom in nine of ten, but about one magnetic run in fifty ended in another state."}, "notes": ["A learned potential took the relaxation's first steps, and DFT finished it. No distortion of lower symmetry was looked for, except any that an order of spins or orbitals brings, so the crystal may be unstable against one.", "The values with spin–orbit coupling rest on a further run, with no atom moved. All the others leave it out. In our tests on four compounds of Pb, formation energies lay 0.12 eV per atom below measured enthalpies on average without the coupling, and 0.03 below with it.", "The hull is built from a list of measured and predicted phases of these elements, in the same method. Most of those were relaxed by a learned potential and then loosely by DFT, which in a few left the potential's cell as it was.", "Without spin–orbit coupling, which lowers free atoms of Tl, Pb, Bi and Po, the cohesive energy is too high.", "A label such as Cd1 counts that element's sites, in the structure's order.", "Our list of phases has no other structure of this formula, so none was compared.", "With spin–orbit coupling a gap in r²SCAN is usually too narrow, so it needn't be nearer the real one than the gap without."], "structure": {"cell": {"a": 5.663, "c": 14.912}, "sites": [["Bi", "3a", 0, 0, 0], ["Cd", "3a", 0, 0, 0.2191], ["Cd", "3a", 0, 0, 0.7314], ["Sb", "3a", 0, 0, 0.5125], ["O", "9b", 0.0121, 0.7299, 0.5994], ["O", "9b", 0.0492, 0.3489, 0.1119]], "relaxed_in": "r²SCAN", "before_relaxation": {"source": "a calculated one from the Alexandria database", "space_group": "R3", "cell": {"a": 5.735, "c": 15.077}, "sites": [["Bi", "3a", 0, 0, 0], ["Cd", "3a", 0, 0, 0.2187], ["Cd", "3a", 0, 0, 0.7301], ["Sb", "3a", 0, 0, 0.5111], ["O", "9b", 0.0133, 0.7304, 0.5981], ["O", "9b", 0.0501, 0.3474, 0.1098]]}}, "values": {"formation_energy_eV_per_atom": -1.4, "energy_above_hull_meV_per_atom": 25, "cohesive_energy_eV_per_atom": 3.8, "band_gap_eV": 2.57, "gap_is_direct": false, "least_direct_gap_eV": 2.9, "density_g_per_cm3": 7.84, "volume_Å3_per_atom": 13.81, "magnetic_order": "none", "formation_energy_with_spin_orbit_eV_per_atom": -1.343, "band_gap_with_spin_orbit_eV": 2.4, "least_direct_gap_with_spin_orbit_eV": 2.72, "dimensions_of_bonding": 3, "is_polar": true, "nearest_neighbours_Å": {"Sb–O": 1.98, "Cd–O": 2.23, "Bi–O": 2.26}, "neighbours": {"Bi": "6 O (3 at 2.26 and 3 at 2.49 Å)", "Cd1": "6 O (3 at 2.23 and 3 at 2.45 Å) [CdO₆ octahedron, angles 73 to 111°]", "Cd2": "6 O (3 at 2.24 and 3 at 2.51 Å) [CdO₆ octahedron, uneven bonds, angles 65 to 111°]", "Sb": "6 O (3 at 1.98 and 3 at 2.03 Å) [SbO₆ octahedron, angles 84 to 97°]", "O1": "1 Sb at 2.03 Å, 2 Cd at 2.23 and 2.51 Å and 1 Bi at 2.26 Å", "O2": "1 Sb at 1.98 Å, 2 Cd at 2.24 and 2.45 Å and 1 Bi at 2.49 Å"}, "shortest_distances_of_other_pairs_Å": {"Cd–Sb": 3.26, "Bi–Cd": 3.27, "Bi–Sb": 4.0, "Cd–Cd": 4.0}, "lowest_mixture_of_other_formulas": [{"formula": "Cd2Sb2O7", "space_group": "Fd-3m", "share_of_atoms": 0.55, "formation_energy_eV_per_atom": -1.547, "structure_is_from": "the Materials Project"}, {"formula": "Bi2CdO4", "space_group": "I4_1/amd", "share_of_atoms": 0.35, "formation_energy_eV_per_atom": -1.282, "structure_is_from": "the Materials Project"}, {"formula": "CdO", "space_group": "Fm-3m", "share_of_atoms": 0.1, "formation_energy_eV_per_atom": -1.257, "structure_is_from": "the Materials Project"}], "energy_above_that_mixture_meV_per_atom": 25}, "notes_on_the_results": {"notes": ["Through its 6 O, Bi shares a face with 1 Cd, edges with 3 Cd, and corners with 3 Cd and 6 Sb. Through its 6 O, Cd1 shares a face with 1 Bi, edges with 3 Sb, and corners with 3 Bi and 6 Cd (Cd–O–Cd 117 to 126°). Through its 6 O, Cd2 shares a face with 1 Sb, edges with 3 Bi, and corners with 6 Cd (Cd–O–Cd 117 to 126°) and 3 Sb. Through its 6 O, Sb shares a face with 1 Cd, edges with 3 Cd, and corners with 6 Bi and 3 Cd.", "The formation energy is relative to rhombohedral Bi, hcp Cd, rhombohedral Sb and O₂ molecules.", "The relaxed crystal is itself among the listed phases, one from Alexandria.", "No moments survive from a start with parallel spins.", "The band gap is indirect, from the zone-boundary point k = (0, 0.5, 1) to the zone-boundary point k = (0, 0, 1.5). The least direct gap lies at the zone-boundary point k = (0, 0, 1.5). Here k is in the reciprocal axes of the conventional cell.", "Without spin–orbit coupling, a wide gap in r²SCAN of an oxide of Bi is typically within about 10% of the measured edge of absorption."]}, "run_times": {"relaxation_and_ground_state": ["The learned potential PET-MAD, first guess at the structure, which DFT may not use (10 atoms): 10 s on 4 vCPUs (Intel Xeon).", "r²SCAN single point, 3 runs (10 atoms): from 7 s (50 k-points) to 12 s (4×4×4 k-mesh, spin-polarised) on 4 vCPUs, summing to 29 s.", "r²SCAN relaxation (10 atoms, 4×4×4 k-mesh, 6 steps): 12 s on 4 vCPUs (Intel Xeon 6975P-C).", "r²SCAN single point with band energies, 2 runs (10 atoms, 4×4×4 k-mesh): 10 s (bands at 89 k-points) and 11 s (bands at 38 k-points) on 4 vCPUs.", "r²SCAN+SOC single point with band energies, 2 runs (10 atoms, 50 k-points): 20 s (with a search for the band edges over many further k-points) and 21 s (bands at 10 k-points) on 4 vCPUs (AMD EPYC).", "Together these used 7.5 vCPU-minutes."]}}